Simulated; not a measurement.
{"formula": "SrLaZn4", "space_group": "Imm2", "property": "orbital make-up of the electronic states", "method": {"name": "r²SCAN, with Löwdin's projections of the states", "program": "our DFT code", "known_error": "In our tests on 61 crystals, our DFT code and VASP agreed within 0.05 eV on a centre and 1 point on a share nine times in ten, but another choice of orbitals often changes a share by 10 to 60% of itself, and typically moves a centre by 0.1 eV, or by 0.3 for an early metal's d and 0.7 for a metal's p."}, "notes": ["Our DFT code projects the states on free atoms' orbitals, made orthogonal by Löwdin's method, and our own script averages over energy, so counts and shares are approximate.", "A shell's centre is the mean energy of the middle 80% of its filled states, over all its element's atoms, and its marks are the means around their 10% and 90% points. Its count includes its share of the bonds, so a formally empty shell has one too.", "In our tests against measurement (in arXiv:1505.05245 and arXiv:2007.11150), r²SCAN put the d states of Zn and Cd 1.6 to 3.2 eV too high.", "Energies are from the Fermi level, and states are counted down to −12 eV, or −17 for La 5d and Zn 3d. A shell may have gaps between its marks, so its centre is a mean and needn't be a level. Weight in a distant band can pull a mark far out, and the centre too.", "Densities of states are of both spins, and are converged to about 5%, except beside narrow peaks and in dips. Those at the Fermi level are averaged over about 0.1 eV, so beside a steep edge they take in its tail.", "The empty d shell of Sr is projected on for the shares, and not for the counts.", "The d shells of Sr and La are wide enough to take in part of the neighbours' states, so their weight in the filled states and at the Fermi level can be too high.", "The f shell of La is empty in the free atom, so its count is mixed in from other states, and its weight in the filled states and at the Fermi level depends much on the projection."], "caution": "Some of these results are doubtful; see the notes after them.", "values": {"filled_shells": {"La 5d": {"electrons_per_atom": 3.0, "centre_eV": -1.75, "lower_mark_eV": -5.2, "upper_mark_eV": -0.2}, "La 4f": {"electrons_per_atom": 0.2, "centre_eV": -1.04, "lower_mark_eV": -4.4, "upper_mark_eV": -0.1}, "Zn 3d": {"electrons_per_atom": 10.0, "centre_eV": -7.23, "lower_mark_eV": -7.5, "upper_mark_eV": -6.9}}, "states_at_the_fermi_level_per_eV_per_atom": 0.83, "mean_states_per_eV_per_atom_in_ranges_from_the_fermi_level": {"−1.5 to 0 eV": 0.56, "−0.3 to 0 eV": 0.64, "0 to 0.3 eV": 0.69, "0 to 1.5 eV": 0.58}, "shares_at_the_fermi_level_percent": {"La 5d": 31, "Sr 4d": 18, "La 4f": 4, "Zn 3d": 1, "the rest": 46}, "states_at_the_fermi_level_per_eV_per_atom_of_its_element": {"Sr 4d": 0.91, "La 5d": 1.54, "La 4f": 0.19, "Zn 3d": 0.008}}, "structure": {"cell": {"a": 4.639, "b": 7.676, "c": 7.722}, "sites": [["Sr", "2a", 0, 0, 0], ["La", "2b", 0, 0.5, 0.0757], ["Zn", "4d", 0, 0.1873, 0.3736], ["Zn", "4d", 0, 0.2958, 0.7058]], "relaxed_in": "r²SCAN", "starting_structure": "a calculated one from the Open Quantum Materials Database"}, "ground_state": {"method": "r²SCAN", "program": "our DFT code", "energy_above_hull_meV_per_atom": 6, "magnetic_order": "none"}, "notes_on_the_results": {"notes": ["Within 1.5 eV of the Fermi level the density of states, per eV and atom and averaged over about 0.1 eV, is highest (1.00) at +1.15 eV. Within 1.5 eV of the Fermi level it is lowest (0.27) at −1.45 eV.", "The rest of the states lies in shells that aren't named, such as most elements' outer s, or in no orbital, as between the atoms. At the Fermi level it is so large that the named shells are a poor description. Most metals' empty p shells aren't projected on, so their neighbours' counts and shares take in part of that weight.", "The remaining notes are on the crystal's structure and ground state.", "Another structure of this formula, one built by analogy with a form of SrErZn₄, in space group P6/mmm, lies 6 meV per atom below the crystal."]}, "run_times": {"this_property": ["Our DFT code, r²SCAN single point with density of states, 2 runs (6 atoms, 9×9×9 k-mesh, 17×17×17 k-mesh for the density of states): 43 to 48 s each on 16 vCPUs (AMD EPYC).", "Of these, the runs added for the analysis of the shells (methods run: r²SCAN) used 11 vCPU-minutes.", "Of these, the runs added for the analysis of the Fermi level (methods run: r²SCAN) used 13 vCPU-minutes.", "A calculation may also rest on runs that weren't added for it."]}}